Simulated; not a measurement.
{"formula": "Y3Pd2Ga4", "space_group": "C2/m", "property": "electric field gradients and quadrupole couplings", "method": {"name": "r²SCAN", "program": "our DFT code", "known_error": "In our tests on 74 crystals, 83 quadrupole couplings of various elements lay typically 10% from the measured ones, and within 25% four times in five, though small ones can be far off."}, "notes": ["The gradients are for atoms at rest. Vzz is the tensor's principal value of largest size. A coupling is the size of eQVzz/h, for the isotope's tabulated quadrupole moment Q (Stone, IAEA, INDC(NDS)-0833, 2021). A site's number counts its element's sites in the structure's order.", "The gradient at Pd is what is left of large parts that cancel. In our repeats of gradients over 0.3 × 10²¹ V/m² that passed our other checks, our DFT code's and VASP's sizes differed by over a quarter at 3 of 36 sites of Pd and 12 of 55 of Pt."], "caution": "Some of these results are doubtful; see the notes after them.", "values": {"sites": {"Y1": {"Vzz_1e21_V_per_m2": -5.23, "asymmetry": 0.09}, "Y2": {"Vzz_1e21_V_per_m2": -3.88, "asymmetry": 0.87}, "Pd": {"Vzz_1e21_V_per_m2": 17.6, "asymmetry": 0.02, "isotope": "105Pd", "quadrupole_coupling_size_MHz": 281, "highest_NQR_line_MHz": 84.4}, "Ga1": {"Vzz_1e21_V_per_m2": 6.26, "asymmetry": 0.48, "Vzz_axis": "at 86° to its shortest bond (to Pd)", "isotope": "69Ga", "quadrupole_coupling_size_MHz": 25.9, "highest_NQR_line_MHz": 13.4}, "Ga2": {"Vzz_1e21_V_per_m2": 5.95, "asymmetry": 0.81, "Vzz_axis": "at 89° to its shortest bond (to Pd)", "isotope": "69Ga", "quadrupole_coupling_size_MHz": 24.6, "highest_NQR_line_MHz": 13.6}}}, "structure": {"cell": {"a": 10.618, "b": 4.373, "c": 8.46, "beta": 113.22}, "sites": [["Y", "2a", 0, 0, 0], ["Y", "4i", 0.3213, 0, 0.3553], ["Pd", "4i", 0.4011, 0, 0.7331], ["Ga", "4i", 0.0209, 0, 0.3594], ["Ga", "4i", 0.2562, 0, 0.9165]], "relaxed_in": "r²SCAN", "starting_structure": "a calculated one from the Alexandria database"}, "ground_state": {"method": "r²SCAN", "program": "our DFT code", "energy_above_hull_meV_per_atom": 1, "magnetic_order": "none"}, "notes_on_the_results": {"notes": ["By Löwdin's projections, Ga1's p orbital along the axis of Vzz holds 0.76 electrons, and the two across it 0.88 each on average; Ga2's p orbital along the axis of Vzz holds 0.71 electrons, and the two across it 0.83 each on average. These counts move charge from anions to cations, so they compare only between sites with like neighbours, and to about 0.03 electron. In our tests an imbalance of under 0.2 electron followed the gradient poorly.", "At Y1, Y2 and Pd, a coarser mesh of k-points may change the gradient by up to a quarter, or by 0.04 × 10²¹ V/m² where it is small.", "Where the asymmetry is near 1, Vzz's sign and axis say little."]}, "run_times": {"this_property": ["Our DFT code, r²SCAN single point with electric field gradients, 2 runs (9 atoms): 21 s (1,080 k-points) and 34 s (2,304 k-points) on 16 vCPUs (AMD EPYC).", "Our DFT code, r²SCAN single point (9 atoms, 576 k-points): 17 s on 16 vCPUs (AMD EPYC).", "Together these used 19 vCPU-minutes."]}}